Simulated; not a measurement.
{"formula": "In2Se3", "space_group": "Imm2", "property": "point defect", "of": {"defect": "Sn on In's site"}, "method": {"name": "HSE06 supercell at one k-point, with the atoms held where r²SCAN+rVV10 left them after a search in PBEsol, and corrected for its size", "program": "VASP 6.6.1, with our DFT code for the band gap and the permittivities, and pydefect 0.10.1 for the correction"}, "notes": ["Charges from +1 to −1 were calculated, in a supercell of 50 atoms whose images lie 12.3 Å apart. There, at one mean-value k-point, away from Γ, VASP relaxed twelve defect structures with PBEsol, and then, with r²SCAN+rVV10, the best at each charge that the defect held. A relaxation stops, often at its first step in the second functional, once it is predicted to gain under 4 meV more in the first or 8 meV in the second, and that gain is counted. One that runs out of steps may have up to 50 meV left. The size correction (after Kumagai and Oba) uses a static permittivity of 9.5 to 16.2 by axis.", "Only the nearest neighbours are listed, so longer bonds may be left out.", "A shallow level's depth isn't the hybrid's own, since the model takes its mass and permittivity from the study in r²SCAN."], "caution": "The crystal's structure or ground state is in some doubt; see the notes after the results.", "structure": {"cell": {"a": 4.084, "b": 12.31, "c": 5.777}, "sites": [["In", "4d", 0, 0.1584, 0], ["Se", "2a", 0, 0, 0.2767], ["Se", "4d", 0, 0.3473, 0.2102]], "relaxed_in": "r²SCAN+rVV10", "starting_structure": "a guess, made by putting other elements into another crystal's structure, and relaxing or resizing it with learned potentials"}, "values": {"host_band_gap_eV": 1.13, "stable_charges": [1, 0], "further_charges_may_be_stable": true, "transition_levels": [{"charges": "+1/0", "above_valence_band_eV": 1.12, "below_conduction_band_eV": 0.01, "kind": "shallow donor"}]}, "ground_state": {"method": "r²SCAN+rVV10", "program": "our DFT code", "energy_above_hull_meV_per_atom": 14, "magnetic_order": "none"}, "notes_on_the_results": {"notes": ["VASP then ran HSE06 on four of the defect's structures and on the perfect cell, with the atoms held. Those are the states that were stable in r²SCAN or might become so, and the hybrid hasn't tested any other charge. The valence-band top is the perfect cell's highest level, moved by r²SCAN's step from its k-point to the true top, and the gap of 1.1 eV is HSE06's by our DFT code.", "As the Fermi level rises through the gap, the defect's charge goes from +1 to 0. (+1/0) is shallow: no deeper state of its electron was found, and a hydrogen-like model with a calculated band mass of 0.15 free-electron masses binds it by roughly 0.015 eV. No negative state was found to be stable in the gap (but no starting structure put a second electron into the first one's distortion).", "Counting from the valence-band top, the study from r²SCAN+rVV10's energies, in the same gap, has (+1/0) at 0.95 eV. That study's energy at a charge of 0 isn't plain r²SCAN's, whose self-interaction tends to spread a carrier. The trapped electron's energy is taken from its orbital, as calculated in the same structure without that carrier. Not all of that study's levels are settled.", "At a charge of +1, it has 4 Se at 2.48 to 2.60 Å, where In had 4 Se at 2.52 to 2.64 Å.", "The remaining notes are on the crystal's structure and ground state.", "The crystal lies 14 meV per atom above another structure of this formula, one built by analogy with a form of In₂S₃, in space group I4_1/amd.", "Another structure of this formula, a measured one (COD 2106380) in space group P6_1, lies 10 meV per atom below the crystal.", "At its size, the gap in r²SCAN+rVV10 is typically 20 to 40% too narrow, by our tests, and can be under half the real one."], "on_the_method": {"known_error": "Twenty donors' levels were 0.13 eV from measured ones on average, but the eight deeper than 0.1 eV were 0.3 off and the worst 1.2."}}, "run_times": {"this_property": ["Our DFT code, r²SCAN single point, 2 runs (5 atoms): 4 s (64 k-points) and 12 s (243 k-points) on 4 vCPUs.", "Our DFT code, r²SCAN single point with band energies, 2 runs (5 atoms, 144 k-points): 8 s (bands at 8 k-points) and 21 s (bands at 163 k-points) on 4 vCPUs.", "Our DFT code, HSE06 single point with band energies (5 atoms, 135 k-points, bands at 1 k-point): 65 s on 16 vCPUs (Intel Xeon).", "Our DFT code, r²SCAN single point with band energies (5 atoms, 135 k-points, bands at 4 k-points): 9 s on 4 vCPUs (Intel Xeon).", "Our DFT code, r²SCAN DFPT Γ-point phonons, permittivity and Born charges with their ground state (5 atoms, 243 k-points, further k-points of its own for the field's response): 67 s on 16 vCPUs (Intel Xeon).", "pydefect, finite-size charge corrections, 19 runs: 2 to 4 s each on 4 vCPUs, summing to 51 s.", "Its runs, timed or not, include those on the perfect crystal, and the semilocal search for the defect's structures."]}}